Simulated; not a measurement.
{"formula": "K2CeI6", "space_group": "R-3", "property": "relaxed structure and formation energy", "method": {"name": "r²SCAN+rVV10", "program": "dft", "known_error": "On layered crystals in our tests, it missed measured formation enthalpies by 0.08 eV per atom and volumes by 1.9% on average. Its competing phases and elements may have used any of our builds. Put on one zero, their energies agreed within 0.13 meV per atom in nine of ten, but about one magnetic run in fifty ended in another state."}, "notes": ["The values with spin–orbit coupling rest on a further run, with no atom moved. All the others leave it out.", "The hull is built from a list of measured and predicted phases of these elements, in the same method. Most of those were relaxed by a learned potential and then loosely by DFT, which in a few left the potential's cell as it was.", "The formation energy is relative to bcc K, fcc Ce and solid I₂.", "r²SCAN leaves the 4f electron of trivalent Ce at the Fermi level, which can make an insulator a metal. A partly filled 4f shell has several states in r²SCAN, and a calculation can end in one that is up to 0.1 eV per atom above the lowest.", "The gap of a halide in r²SCAN+rVV10 is typically 25 to 35% too narrow, by our tests.", "With spin–orbit coupling a gap in r²SCAN+rVV10 is usually too narrow, so it needn't be nearer the real one than the gap without."], "caution": "Some of these results are doubtful; see the notes after them.", "values": {"formation_energy_eV_per_atom": -1.47, "energy_above_hull_meV_per_atom": 44, "cohesive_energy_eV_per_atom": 3.13, "band_gap_eV": 1.11, "gap_is_direct": true, "least_direct_gap_eV": 1.11, "density_g_per_cm3": 4.13, "volume_Å3_per_atom": 43.8, "magnetic_order": "none", "formation_energy_with_spin_orbit_eV_per_atom": -1.465, "band_gap_with_spin_orbit_eV": 0.94, "least_direct_gap_with_spin_orbit_eV": 0.94, "dimensions_of_bonding": 2, "is_polar": false, "nearest_neighbours_Å": {"Ce–I": 3.02, "K–I": 3.5}, "neighbours": {"K": "6 I (3 at 3.50 and 3 at 3.68 Å)", "Ce": "6 I at 3.02 Å [CeI₆ octahedron]", "I": "1 Ce at 3.02 Å and 2 K at 3.50 and 3.68 Å"}, "lowest_mixture_of_other_formulas": [{"formula": "K2CeI5", "space_group": "Pnma", "share_of_atoms": 0.889, "formation_energy_eV_per_atom": -1.703, "structure_is_from": "the Materials Project"}, {"formula": "I2", "share_of_atoms": 0.111}], "energy_above_that_mixture_meV_per_atom": 44}, "structure": {"cell": {"a": 8.306, "c": 19.791}, "sites": [["K", "6c", 0, 0, 0.2847], ["Ce", "3a", 0, 0, 0], ["I", "18f", 0.0768, 0.3305, 0.0865]], "relaxed_in": "r²SCAN+rVV10", "before_relaxation": {"source": "a calculated one, made by putting other elements into a structure from the Materials Project or the Crystallography Open Database and relaxing it with the learned potential PET-OMat", "space_group": "R-3", "cell": {"a": 8.666, "c": 22.816}, "sites": [["K", "6c", 0, 0, 0.3297], ["Ce", "3a", 0, 0, 0], ["I", "18f", 0.0087, 0.2902, 0.0779]]}}, "notes_on_the_results": {"notes": ["DFT reaches this structure both by itself and after a learned potential has taken the relaxation's first steps. No distortion of lower symmetry was looked for, except any that an order of spins or orbitals brings, so the crystal may be unstable against one.", "The crystal's relaxation moved far from the starting structure.", "The strongest bonds, judged by their lengths, form layers, and the shortest contact between those is I–I at 4.06 Å.", "Another structure of this formula, one from Alexandria in space group P2_1/c, lies 23 meV per atom below the crystal. That structure has a formation energy of −1.493 eV per atom and 42.6 Å³ per atom, and is listed with 18 atoms in its primitive cell. On its own mesh of k-points, that structure's gap is 1.1 eV in r²SCAN+rVV10.", "No moments survive from a start with parallel spins.", "The band gap is direct, at Γ.", "Its Ce comes out tetravalent, with no moment, which is doubtful in a compound without N, O, F or Cl: in our tests Ce was trivalent in all 30 such compounds that had a gap and a measured structure, though most of their formulas ask for that. So the real crystal, if it exists, may have moments on Ce, and then a narrower gap or none, whatever the method's usual error."]}, "run_times": {"relaxation_and_ground_state": ["r²SCAN+rVV10 single point, 3 runs (9 atoms): from 8 s (16 k-points) to 24 s (25 k-points, spin-polarised) on 4 vCPUs (AMD EPYC), summing to 52 s.", "r²SCAN+rVV10 relaxation, 3 runs (9 atoms): from 14 s (16 k-points, 2 steps) to 27 s (16 k-points, 8 steps) on 4 vCPUs, summing to 65 s.", "r²SCAN+rVV10 relaxation (9 atoms, 98 k-points, 2 steps): 7 s on 16 vCPUs (AMD EPYC).", "r²SCAN+rVV10 single point with band energies (9 atoms, 3×3×3 k-mesh, bands at 43 k-points): 8 s on 16 vCPUs (AMD EPYC).", "r²SCAN+rVV10 single point with band energies, 2 runs (9 atoms, 3×3×3 k-mesh): 16 s (bands at 3 k-points) and 17 s (bands at 15 k-points) on 4 vCPUs (Intel Xeon).", "r²SCAN+rVV10+SOC single point with band energies, 2 runs (9 atoms, 16 k-points): 8 s (bands at 10 k-points) and 9 s (with a search for the band edges over many further k-points) on 16 vCPUs (AMD EPYC).", "Together these used 19 vCPU-minutes."]}}